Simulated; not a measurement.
{"material": "amorphous SiO₂/largely crystalline HfO₂ with an oxide layer of Zr", "family": "dipole layers between amorphous silica and largely crystalline hafnia", "design": {"dopant": "Zr", "codopant": null, "share": 50}, "added_cations_1e14_per_cm2": {"Zr": 7.26}, "method": "Learned potentials made this structure. NEP89 quenched the two films, and PET-MAD relaxed them, and then, with every mass set to 25 u, melted the middle of the stack at 5000 K, held it at 3200 K for 4.5 ps, cooled it to 1400 K in 9 ps and then to 100 K, and relaxed it. r²SCAN at 500 eV (PAW, Γ point, dipole correction) then relaxed it for up to 12 steps, towards 0.12 eV/Å. Atoms tagged 0 stayed where the potentials put them, and those tagged 2 moved as one body. The undoped stacks' and crystalline oxides' values were calculated beforehand in the DFT code, with the same PAW files. A threshold shift is the vacuum step of a blank, which is the same stack with a layer of HfO₂, less this stack's.", "check_against_measurements": "This method missed its check: for six elements, differences between mean shifts were 0.32 V off, where 0.25 was allowed and predicting no change gives 0.44. That supports a large change's direction, and not its size. The other quantities are unchecked. No measured shift was compared for Zr.", "limits": "There is no silicon channel, gate metal or fixed charge, and the layer was put at the interface by hand. The potentials have no explicit long-range electrostatics. PET-MAD's energies favour large dipoles more than r²SCAN's do, so it probably exaggerates differences between layers. The slab's free faces can set its gap. The melt's height is fixed by an assumed volume for each oxide, which the added thickness mostly repeats.", "note": "This is one small glass. Its step scatters from glass to glass by 0.6 to 1.2 V, depending on the layer, so only the mean of many is a prediction. A state's shares are as the DFT code divides it among the atoms, and another division would give other shares.", "zero_of_the_shifts": "The blank only adds HfO₂ to HfO₂, which should shift nothing, yet its vacuum step lies 0.26 ± 0.05 V from that of the stack with no layer, for an unknown cause. So the zero of these shifts is unsure by about that much, and those from the blank were mostly more negative than the measured ones. This layer's mean shift is negative from the blank and positive from the stack with no layer, so the calculation doesn't show which way it moves a threshold.", "threshold_shift_of_all_cells_V": {"mean": -0.075, "standard_error": 0.065, "cells": 125, "mean_from_the_stack_with_no_layer": 0.199}, "r2SCAN": {"vacuum_step_hafnia_less_silica_eV": -1.791, "slab_gap_eV": 4.331, "highest_filled_state_shares": {"O": 0.95, "Si": 0.01, "Hf": 0.01, "Zr": 0.02}, "lowest_empty_state_shares": {"O": 0.37, "Si": 0.0, "Hf": 0.22, "Zr": 0.41}, "threshold_shift_V": -0.034, "largest_force_left_eV_per_angstrom": 0.245, "dopants": {"Zr": {"effective_coordination_number": 5.4, "oxygen_bond_angstrom": 2.09, "share_of_its_oxygens_on_Si": 0.23, "share_of_its_oxygens_on_Hf": 0.6}}, "Si_O_Si_bridges": 44, "oxygens_on_one_Si": 8, "O_O_bonds": 0}, "structure_from_the_learned_potentials": {"cell_angstrom": [10.5, 10.5, 29.0], "elements": "O Si O O O O O O Si Si O O O Si O O O Si O O Si O O O Si Si O Si Si Si Si O O O O O O Si Si O Si O Si O O O O O Si Si O O O Si O O O Si O O Si O Si O O Si Si O O O O O Hf O O O Hf O O O O O O O O O Hf O Hf O O O O O O O Hf O O O O O Hf O Hf O O O Hf O Hf Hf Hf O O O Hf O Hf Hf O O O Hf Hf O Hf O Hf O O Hf O O O Hf O Hf Hf Hf O Hf O O Zr O O O O Zr O O O O Zr O O Zr O O O O Zr Zr Zr O O Zr", "tags": "110000110001111101010001101100011000100010010101110001001001010101101000212111222211222212122122111221111212222212121111211221222122111112122111111111111111111111111111", "positions_angstrom": [[10.117, 4.324, 11.999], [0.753, 1.163, 9.322], [7.84, 9.416, 5.654], [8.157, 5.403, 7.443], [1.144, 0.239, 5.901], [3.814, 4.537, 5.641], [6.387, 8.828, 10.374], [6.841, 0.812, 9.619], [5.002, 1.686, 6.176], [2.759, 5.348, 6.604], [5.724, 2.92, 5.43], [3.263, 2.077, 11.01], [4.364, 10.382, 9.912], [3.144, 0.435, 10.884], [7.451, 4.82, 11.552], [6.172, 6.943, 12.123], [7.448, 3.324, 8.952], [9.011, 5.231, 11.292], [1.737, 1.59, 8.023], [3.041, 10.248, 12.35], [8.158, 5.497, 5.816], [0.932, 2.723, 5.703], [3.029, 6.828, 6.022], [9.285, 5.108, 9.709], [9.706, 8.246, 11.739], [9.995, 9.21, 8.706], [9.871, 8.615, 10.177], [0.074, 2.785, 12.06], [6.322, 9.556, 6.22], [4.019, 7.942, 6.638], [8.679, 4.283, 8.494], [5.476, 5.737, 9.899], [9.36, 6.686, 11.811], [1.177, 5.092, 6.503], [6.14, 9.698, 7.838], [0.122, 8.522, 5.658], [9.298, 2.143, 12.883], [4.744, 5.787, 8.5], [5.435, 4.437, 5.885], [9.903, 0.354, 8.756], [5.967, 5.49, 11.428], [5.652, 0.36, 5.56], [0.051, 3.935, 6.28], [4.782, 4.548, 12.042], [9.838, 3.474, 7.675], [5.519, 2.809, 10.428], [8.956, 8.503, 7.694], [1.732, 0.154, 10.136], [8.646, 2.162, 14.381], [6.273, 2.24, 9.115], [4.578, 7.365, 8.074], [5.369, 8.294, 5.806], [9.338, 4.465, 5.327], [6.66, 8.49, 11.927], [8.583, 6.984, 5.416], [2.973, 9.179, 6.547], [0.246, 2.214, 10.512], [1.333, 9.26, 6.504], [5.412, 1.902, 7.721], [1.397, 2.76, 13.005], [9.041, 8.372, 6.072], [6.078, 9.316, 13.17], [1.845, 1.586, 6.403], [8.266, 8.905, 12.233], [5.596, 4.886, 7.447], [4.496, 2.938, 11.694], [5.881, 10.02, 9.41], [3.397, 1.702, 5.993], [0.473, 8.655, 12.628], [3.217, 5.222, 8.187], [0.969, 8.95, 8.061], [6.674, 5.241, 5.186], [6.56, 7.658, 23.388], [1.497, 4.55, 17.971], [0.016, 5.92, 23.761], [1.486, 5.91, 20.083], [8.096, 9.46, 18.409], [9.469, 2.366, 20.184], [2.458, 9.416, 23.808], [5.263, 9.407, 23.757], [2.777, 4.16, 21.984], [0.057, 4.171, 21.798], [4.162, 9.344, 19.984], [6.716, 2.431, 20.011], [2.459, 5.91, 23.802], [8.033, 0.661, 21.997], [6.558, 0.659, 23.384], [7.704, 9.412, 23.814], [0.368, 4.14, 19.741], [0.063, 0.663, 21.801], [6.66, 5.743, 19.743], [0.009, 2.423, 23.752], [2.782, 0.661, 21.993], [6.176, 8.843, 15.833], [5.313, 7.653, 21.799], [8.035, 7.666, 22.003], [7.581, 9.283, 14.557], [1.763, 2.85, 16.126], [8.575, 0.56, 14.713], [5.306, 4.157, 21.791], [2.452, 2.415, 23.803], [0.648, 8.94, 15.411], [5.423, 0.67, 19.659], [9.648, 7.48, 18.119], [2.939, 2.547, 17.778], [0.065, 7.677, 21.808], [1.79, 7.602, 18.176], [8.029, 4.167, 21.991], [3.897, 5.91, 22.274], [7.7, 2.412, 23.803], [9.147, 5.916, 22.287], [1.309, 4.164, 23.381], [2.896, 5.96, 18.602], [5.312, 0.654, 21.796], [9.397, 9.433, 20.011], [5.262, 5.903, 23.753], [5.622, 7.63, 19.642], [9.477, 0.84, 18.062], [0.395, 7.69, 19.71], [8.243, 5.9, 18.404], [5.258, 2.411, 23.75], [8.914, 9.364, 16.503], [8.562, 7.608, 14.532], [1.315, 7.666, 23.391], [1.309, 0.664, 23.386], [4.18, 5.914, 20.166], [3.898, 9.411, 22.28], [7.705, 5.908, 23.812], [9.142, 2.416, 22.278], [3.414, 7.752, 14.109], [0.014, 9.424, 23.772], [3.893, 2.411, 22.273], [4.197, 2.442, 20.155], [4.087, 4.219, 18.143], [6.935, 0.701, 18.148], [8.108, 2.348, 18.598], [1.384, 0.329, 17.653], [6.555, 4.16, 23.379], [0.362, 0.668, 19.599], [9.151, 9.416, 22.292], [2.783, 7.663, 21.996], [5.47, 4.066, 19.694], [1.481, 2.395, 19.392], [9.43, 5.861, 20.102], [2.079, 9.141, 13.79], [1.7, 0.535, 14.713], [9.485, 3.956, 18.243], [3.342, 9.172, 16.299], [8.861, 5.571, 16.49], [2.921, 9.422, 18.189], [0.74, 5.898, 15.514], [7.144, 7.637, 18.205], [5.261, 5.655, 15.692], [1.438, 9.477, 19.854], [5.835, 3.84, 15.928], [4.249, 2.625, 15.984], [4.354, 7.41, 18.001], [2.732, 2.179, 14.361], [7.304, 3.009, 14.734], [3.974, 0.816, 18.197], [9.777, 2.543, 15.528], [4.422, 2.373, 13.22], [4.605, 7.703, 15.716], [0.013, 0.251, 16.088], [0.125, 4.288, 16.371], [6.622, 9.421, 19.885], [6.819, 3.852, 17.805], [9.875, 7.376, 15.934]]}, "structure_after_r2SCAN": {"cell_angstrom": [10.5, 10.5, 29.0], "elements": "O Si O O O O O O Si Si O O O Si O O O Si O O Si O O O Si Si O Si Si Si Si O O O O O O Si Si O Si O Si O O O O O Si Si O O O Si O O O Si O O Si O Si O O Si Si O O O O O Hf O O O Hf O O O O O O O O O Hf O Hf O O O O O O O Hf O O O O O Hf O Hf O O O Hf O Hf Hf Hf O O O Hf O Hf Hf O O O Hf Hf O Hf O Hf O O Hf O O O Hf O Hf Hf Hf O Hf O O Zr O O O O Zr O O O O Zr O O Zr O O O O Zr Zr Zr O O Zr", "tags": "110000110001111101010001101100011000100010010101110001001001010101101000212111222211222212122122111221111212222212121111211221222122111112122111111111111111111111111111", "positions_angstrom": [[9.812, 3.934, 12.162], [0.779, 1.134, 9.293], [7.84, 9.416, 5.654], [8.157, 5.403, 7.443], [1.144, 0.239, 5.901], [3.814, 4.537, 5.641], [6.423, 8.767, 10.222], [6.84, 0.816, 9.625], [5.002, 1.686, 6.176], [2.759, 5.348, 6.604], [5.724, 2.92, 5.43], [3.284, 2.022, 11.224], [4.383, 10.362, 9.97], [3.167, 0.389, 10.943], [7.418, 4.882, 11.58], [6.028, 6.959, 12.087], [7.448, 3.324, 8.952], [9.021, 5.062, 11.353], [1.737, 1.59, 8.023], [3.082, 10.254, 12.455], [8.158, 5.497, 5.816], [0.932, 2.723, 5.703], [3.029, 6.828, 6.022], [9.31, 4.96, 9.772], [9.773, 8.02, 11.635], [9.995, 9.21, 8.706], [9.841, 8.521, 10.117], [-0.044, 2.47, 11.974], [6.322, 9.556, 6.22], [4.019, 7.942, 6.638], [8.679, 4.283, 8.494], [5.486, 5.714, 9.881], [9.739, 6.425, 11.754], [1.177, 5.092, 6.503], [6.14, 9.698, 7.838], [0.122, 8.522, 5.658], [9.267, 1.484, 12.514], [4.744, 5.787, 8.5], [5.435, 4.437, 5.885], [9.903, 0.354, 8.756], [5.928, 5.497, 11.413], [5.652, 0.36, 5.56], [0.051, 3.935, 6.28], [4.759, 4.538, 12.016], [9.838, 3.474, 7.675], [5.476, 2.788, 10.394], [8.956, 8.503, 7.694], [1.762, 0.162, 10.17], [8.616, 1.314, 13.992], [6.279, 2.24, 9.099], [4.578, 7.365, 8.074], [5.369, 8.294, 5.806], [9.338, 4.465, 5.327], [6.627, 8.45, 11.769], [8.583, 6.984, 5.416], [2.973, 9.179, 6.547], [0.279, 2.238, 10.39], [1.333, 9.26, 6.504], [5.412, 1.902, 7.721], [1.218, 2.375, 12.984], [9.041, 8.372, 6.072], [6.15, 9.355, 12.978], [1.845, 1.586, 6.403], [8.261, 8.486, 12.12], [5.596, 4.886, 7.447], [4.569, 2.926, 11.727], [5.885, 10.028, 9.389], [3.397, 1.702, 5.993], [0.542, 8.534, 12.446], [3.217, 5.222, 8.187], [0.969, 8.95, 8.061], [6.674, 5.241, 5.186], [6.469, 6.661, 22.838], [1.153, 3.872, 17.466], [-0.075, 4.923, 23.212], [1.41, 4.971, 19.627], [8.02, 8.407, 17.977], [9.351, 1.393, 19.638], [2.367, 8.419, 23.259], [5.172, 8.41, 23.208], [2.686, 3.164, 21.435], [-0.034, 3.174, 21.249], [4.057, 8.316, 19.475], [6.605, 1.452, 19.458], [2.368, 4.913, 23.253], [7.942, -0.336, 21.448], [6.468, -0.338, 22.835], [7.614, 8.415, 23.265], [0.201, 3.225, 19.184], [-0.027, -0.334, 21.252], [6.549, 4.725, 19.163], [-0.082, 1.426, 23.203], [2.692, -0.336, 21.444], [5.969, 7.802, 15.334], [5.223, 6.656, 21.25], [7.944, 6.669, 21.454], [7.505, 8.473, 14.337], [1.795, 2.131, 15.755], [8.633, -0.28, 14.315], [5.215, 3.16, 21.242], [2.362, 1.418, 23.254], [0.544, 8.15, 15.082], [5.399, -0.351, 19.13], [9.482, 6.607, 17.63], [2.895, 1.358, 17.356], [-0.026, 6.68, 21.259], [1.643, 6.647, 17.64], [7.938, 3.17, 21.442], [3.806, 4.913, 21.725], [7.609, 1.415, 23.254], [9.056, 4.919, 21.738], [1.218, 3.167, 22.832], [2.752, 4.994, 18.091], [5.221, -0.343, 21.247], [9.327, 8.453, 19.541], [5.171, 4.906, 23.204], [5.488, 6.622, 19.096], [9.45, -0.115, 17.572], [0.296, 6.729, 19.184], [8.13, 4.934, 17.853], [5.167, 1.414, 23.201], [8.711, 8.474, 16.046], [8.439, 6.771, 14.1], [1.224, 6.669, 22.842], [1.219, -0.332, 22.837], [4.095, 4.942, 19.618], [3.808, 8.414, 21.731], [7.614, 4.912, 23.263], [9.052, 1.419, 21.729], [3.412, 7.054, 13.486], [-0.076, 8.427, 23.223], [3.802, 1.414, 21.724], [4.077, 1.39, 19.538], [3.816, 3.222, 17.671], [6.905, -0.334, 17.65], [7.976, 1.391, 18.03], [1.449, -0.422, 17.24], [6.464, 3.163, 22.83], [0.301, -0.219, 19.103], [9.06, 8.419, 21.743], [2.692, 6.666, 21.447], [5.329, 3.077, 19.089], [1.377, 1.544, 18.91], [9.322, 4.918, 19.549], [2.132, 8.537, 13.712], [1.56, -0.112, 14.534], [9.286, 3.004, 17.702], [3.108, 8.222, 15.706], [8.813, 4.702, 15.958], [2.812, 8.425, 17.699], [0.675, 5.109, 14.939], [6.991, 6.655, 17.674], [4.985, 4.674, 15.191], [1.345, 8.531, 19.284], [5.589, 2.826, 15.239], [4.164, 1.453, 15.602], [4.182, 6.484, 17.465], [2.702, 1.446, 13.965], [7.258, 2.097, 14.323], [4.025, -0.327, 17.642], [9.719, 1.663, 15.17], [4.645, 2.369, 13.268], [4.421, 6.696, 15.16], [-0.132, -0.528, 15.676], [0.106, 3.46, 15.796], [6.535, 8.397, 19.41], [6.592, 2.812, 17.227], [9.793, 6.503, 15.447]]}, "run_times": ["melt and quench of 2 cells with the learned potential PET-MAD, 64 runs (168 atoms): 2,068 to 5,684 s each on 4 vCPUs (AMD EPYC, Intel Xeon).", "r²SCAN relaxation, 127 runs (168 atoms): 86 to 1,013 s each on 16 vCPUs (AMD EPYC, Intel Xeon).", "HSE06 single point, 4 runs (168 atoms): 453 to 601 s each on 16 vCPUs (AMD EPYC)."]}